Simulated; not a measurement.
{"material": "amorphous Zr₇₃W₂₇", "nominal_atomic_percent": {"W": 27.0, "Zr": 73.0}, "how_its_cells_were_made": "The learned potential PET-MAD-S 1.6 cooled 6 melts of about 100 atoms (starting temperature 2100 to 2700 K) at 17 to 57 K/ps, with its pressure corrected to DFT's, to 45% of their starting temperature, and then to 300 K in a few ps. VASP, in r²SCAN at one k-point, without spin, then relaxed each glass's atoms and volume at 0 K. So fast a quench leaves more disorder than a real glass has, and the composition may really crystallise or unmix.", "cell": "Number 1 of 6. One cell's values scatter about the glass's.", "atoms_in_the_cell": {"W": 27, "Zr": 73}, "structure": {"method": "A learned potential's quench, relaxed in r²SCAN by VASP.", "cubic_cell_side_angstrom": 12.87, "positions_angstrom": {"W": [[5.72, 6.19, 12.18], [0.7, 5.54, 1.61], [6.26, 6.26, 9.53], [3.18, 2.49, 8.11], [4.55, 9.17, 6.17], [6.7, 3.91, 5.71], [3.38, 2.24, 10.65], [3.13, 6.06, 0.07], [4.08, 0.74, 12.54], [2.38, 8.65, 4.49], [9.23, 5.09, 6.31], [5.76, 3.77, 3.22], [9.84, 6.46, 2.38], [4.77, 11.86, 1.25], [5.04, 4.53, 7.68], [3.68, 9.85, 8.46], [5.28, 6.13, 1.96], [1.95, 7.84, 6.84], [3.18, 4.5, 2.57], [11.89, 3.13, 11.96], [12.68, 7.96, 5.37], [12.21, 1.27, 0.84], [2.65, 7.25, 2.36], [4.21, 7.14, 8.06], [0.05, 11.04, 12.58], [8.11, 5.55, 11.16], [6.72, 11.99, 8.85]], "Zr": [[8.05, 4.03, 8.43], [1.44, 7.23, 9.44], [3.68, 0.1, 6.49], [1.8, 10.17, 2.25], [4.3, 6.15, 5.01], [5.94, 1.75, 7.77], [7.74, 4.65, 1.12], [9.06, 2.82, 11.81], [4.6, 8.88, 0.7], [10.49, 6.37, 12.67], [7.52, 7.85, 1.29], [6.11, 3.33, 10.51], [3.69, 3.12, 5.31], [10.56, 12.81, 11.96], [7.47, 9.31, 5.28], [9.94, 7.8, 5.61], [8.68, 3.24, 3.81], [11.02, 3.22, 7.05], [0.42, 5.62, 11.64], [11.9, 10.49, 4.76], [7.61, 6.22, 3.91], [3.95, 11.37, 4.1], [2.86, 10.86, 12.2], [6.81, 0.49, 11.4], [3.78, 1.55, 2.62], [1.23, 10.19, 9.86], [11.5, 1.61, 9.51], [5.18, 8.58, 3.47], [1.69, 10.58, 6.51], [6.27, 1.17, 4.46], [11.91, 9.32, 7.7], [4.83, 3.6, 0.33], [11.39, 1.51, 3.97], [1.13, 8.28, 12.66], [6.49, 9.19, 8.56], [6.46, 11.77, 6.18], [0.8, 2.47, 6.24], [2.16, 5.08, 7.3], [4.14, 8.15, 10.74], [1.81, 3.15, 0.13], [11.95, 6.18, 7.41], [9.5, 9.33, 2.97], [8.77, 10.65, 10.34], [11.21, 5.16, 4.46], [1.25, 0.28, 8.33], [8.66, 1.42, 6.43], [3.53, 5.02, 10.29], [8.78, 0.91, 9.24], [8.22, 11.09, 0.53], [6.79, 11.22, 2.9], [1.28, 5.69, 4.4], [11.5, 11.67, 2.07], [6.66, 1.42, 1.4], [11.12, 3.97, 1.66], [10.6, 9.48, 0.06], [9.16, 12.23, 4.35], [11.51, 12.83, 6.66], [9.09, 7.28, 8.7], [1.73, 0.03, 1.41], [0.8, 3.42, 9.52], [6.85, 6.7, 6.73], [10.75, 4.8, 9.94], [5.75, 10.75, 11.42], [7.74, 8.29, 11.37], [1.03, 0.56, 11.3], [12.33, 7.91, 2.51], [11.67, 11.55, 9.68], [4.01, 12.6, 9.58], [9.18, 10.97, 7.36], [11.46, 8.25, 10.43], [1.19, 0.01, 4.53], [0.89, 2.84, 3.04], [9.49, 1.15, 1.7]]}}, "density": {"method": "The volume that VASP's r²SCAN gave after the learned potential's quench.", "known_error": "Against 31 measured amorphous metals it was 3% high on average, and its root-mean-square error in a change was 9%.", "g_per_cm3": 9.05}, "resistivity": {"method": "Calculated by the Kubo–Greenwood formula, in r²SCAN without spin, by our plane-wave PAW DFT code, at 500 eV on a shifted 3×3×3 mesh. The formula's delta function is broadened to a half-width of 0.1 eV at 1/e of its height. The conductivity is averaged over the axes. The structure is VASP's relaxed one, with no thermal motion, so the temperature enters only by the Fermi function. Spin–orbit coupling, localisation beyond the cell, and a real sample's impurities, voids and surfaces are left out.", "known_error": "It narrowly missed our bar on 93 measured amorphous metals with under 40% of Mn, Fe and Co. It was about 10% low on average, and the root-mean-square error of the logarithm was 26% (32% among films), against 53% for one constant. By a split made afterwards, the 71 that are based on transition metals give 21% against 28%, with 83% of clearly different pairs in the right order, where our bar is 85%. All ten that measure over 300 µΩ cm came out at 0.4 to 0.7 of that. Only one of the 93 held nitrogen, and none was a boride or phosphide of an early transition metal.", "cautions": ["Some of these results are doubtful; see the notes after them."], "at_300_k_microohm_cm": 151.0, "at_other_broadenings_microohm_cm": {"0.05 eV": 156.0, "0.2 eV": 144.0, "0.4 eV": 136.0}, "notes_on_the_results": {"cautions": ["In this cell, the program found no broadening at which the conductivity is level at 300 K.", "Among the checked alloys that were calculated at 100 to 200 µΩ cm, one constant did as well as this method (22%), so a small difference from another such alloy may not be real."]}}, "density_of_states": {"method": "Our sums over the same levels, in r²SCAN without spin, by our plane-wave PAW DFT code, each broadened by exp(−x²/s²) with s = 0.15 eV, and counting both spins.", "known_error": "It wasn't checked against measurements. A measured Sommerfeld coefficient is larger than the bare one, by the electrons' coupling to vibrations and spins.", "at_the_fermi_level_per_ev_and_atom": 1.0}, "run_times": ["r²SCAN ground state and Kubo–Greenwood sums in our DFT code (100 atoms): 387 s on 16 vCPUs (AMD EPYC)."]}